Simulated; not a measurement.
{"formula": "La2AgGaS5", "space_group": "Cmc2_1", "property": "piezoelectric response", "method": {"name": "r²SCAN, from the Berry phases and stresses of strained cells, the Born charges and the vibrations at Γ, at 0 K", "program": "dft", "known_error": "In our tests of r²SCAN on three crystals like wurtzite, d₃₃ was 2 to 20% from the measured one, and a soft crystal's coefficients, or those whose electrons' and atoms' parts largely cancel, can be much further off."}, "notes": ["The coefficients are the independent ones of one domain, in Voigt's notation, with x along a and y in the plane of a and b. e is for a held strain, and d for a free crystal. Both change sign in the inverted crystal.", "The remaining notes are on the crystal's structure and ground state.", "r²SCAN puts Cu's and Ag's filled d levels too high, so such a compound's gap is typically 0.6 to 1.1 eV too narrow, and can close."], "values": {"largest_longitudinal_e_C_per_m2": 0.36, "largest_longitudinal_d_pC_per_N": 7.3, "largest_shear_d_pC_per_N": 13.0, "size_of_hydrostatic_d_pC_per_N": 3.2, "largest_longitudinal_g_mV_m_per_N": 42.9, "largest_thickness_coupling_k2_percent": 0.9, "largest_shear_thickness_coupling_k2_percent": 2.0, "largest_clamped_film_e31f_C_per_m2": 0.46, "largest_harvesting_figure_GPa": 1.3, "e_C_per_m2": {"e15": -0.07, "e24": 0.28, "e31": 0.01, "e32": 0.42, "e33": -0.1}, "d_pC_per_N": {"d15": -1.7, "d24": 12.0, "d31": -1.4, "d32": 8.9, "d33": -4.4}, "elastic_constants_GPa": {"C11": 145, "C12": 47.5, "C13": 49.7, "C22": 77.7, "C23": 47.9, "C33": 106, "C44": 23.5, "C55": 39.0, "C66": 31.1}}, "structure": {"cell": {"a": 3.954, "b": 17.635, "c": 11.471}, "sites": [["Ag", "4a", 0, 0.2261, 0], ["La", "4a", 0, 0.1215, 0.34], ["La", "4a", 0, 0.128, 0.7231], ["Ga", "4a", 0, 0.4341, 0.5735], ["S", "4a", 0, 0.0409, 0.9701], ["S", "4a", 0, 0.2916, 0.3473], ["S", "4a", 0, 0.3194, 0.6642], ["S", "4a", 0, 0.3674, 0.0266], ["S", "4a", 0, 0.4982, 0.7475]], "relaxed_in": "r²SCAN", "starting_structure": "a calculated one from the Alexandria database"}, "ground_state": {"method": "r²SCAN", "program": "dft", "energy_above_hull_meV_per_atom": 42, "magnetic_order": "none"}, "notes_on_the_results": {"notes": ["The longitudinal e is largest in size along (x, y, z) = (0.00, 0.84, 0.55), at +0.36 C/m². Of that, −0.22 comes from the electrons with the atoms held, and +0.58 from the atoms' shifts.", "A plate's most nearly longitudinal thickness vibration has a coupling k² of up to 0.9%, with the plate's normal along (x, y, z) = (0.00, 0.87, 0.50). Along it, the static permittivity with the cell held is 18.9, and the stiffness against stretching is 86 GPa. A shear thickness vibration's k² is up to 2.0%, with the normal along (x, y, z) = (0.00, 0.53, 0.85). Its motion is along (x, y, z) = (0.00, 0.88, −0.47), with an e of 0.28 C/m² in size and a stiffness at zero field of 21.8 GPa. The static permittivity along that normal is 18.8.", "In a film that its substrate holds in the plane, the transverse coefficient e₃₁,f, which is the charge on its faces for a stretch in the plane, is up to 0.46 C/m² in size, with the film's normal along c. With that normal, e₃₁,f is +0.46 C/m² for a stretch along (x, y, z) = (0.00, 1.00, 0.00), against +0.06 for one across that. Of the +0.46, −0.08 comes from the electrons with the atoms held, and +0.54 from the atoms' shifts, to which the vibration at 102 cm⁻¹ (55% La, 23% S and 20% Ga, by kinetic energy) gives +0.51. The harvesting figure e₃₁,f²/ε is up to 1.3 GPa, with the normal along c, where the film's relative permittivity is 18.8.", "In size, the largest longitudinal d is 7.3 pC/N, along (x, y, z) = (0.00, 0.85, 0.53). The largest voltage coefficient g of a plate with electrodes on its faces, which is d over the free crystal's permittivity, both along its normal, is 42.9 mV m/N, along (x, y, z) = (0.00, 0.85, 0.53). The largest shear coefficient of any cut is 13.0 pC/N in size, with the field along (x, y, z) = (0.00, 0.50, 0.86), and the shear in a plane that contains the field. The hydrostatic coefficient, which is the polarisation that an equal pressure on all sides gives, is 3.2 pC/N in size. For a field along the polar axis, in whichever sense gives the larger result, the least of the three principal strain coefficients is −4.4 pC/N."]}, "run_times": {"this_property": ["r²SCAN DFPT Γ-point phonons, permittivity and Born charges with their ground state (18 atoms, 40 k-points, further k-points of its own for the field's response): 89 s on 16 vCPUs (AMD EPYC).", "r²SCAN single point with Berry-phase polarisation, 7 runs (18 atoms, 243 k-points): 18 to 93 s each on 16 vCPUs, summing to 5.7 min.", "Together these used 1.9 vCPU-hours."]}}